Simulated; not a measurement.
{"formula": "LaYCu2O2Se2", "space_group": "P4mm", "property": "infrared spectrum", "method": {"name": "r²SCAN, from the harmonic vibrations at Γ and the Born charges", "program": "dft", "known_error": "In our tests of r²SCAN on 200 measured infrared and Raman lines of 41 crystals, half of the frequencies were within 1.6% and nine in ten within 7%, soft ones worst, but no intensity was compared with a measurement."}, "notes": ["By symmetry, the optical modes are 2B1, seen in Raman spectra alone; and 5A1 + 7E, seen in both Raman and infrared spectra.", "Only a few kinds of bond are examined in naming a mode's motion, so it may also stretch others.", "The lines are at their harmonic, transverse frequencies. Stability away from Γ wasn't calculated. Intensities are areas, averaged over directions and for a mole of the formula as it's written. A relative one has the largest as 100, and is null where symmetry forbids the line. Brackets give the direction of the field that is absorbed. Only the main shares of the kinetic energy are given.", "The remaining notes are on the crystal's structure and ground state.", "r²SCAN binds monovalent Cu in oxides too weakly against divalent Cu and the metal, by about 0.1 eV for each Cu atom in our test against measurement. So it makes Cu₂O unstable against CuO and Cu, though the real one is stable.", "r²SCAN puts Cu's and Ag's filled d levels too high, so such a compound's gap is typically 0.6 to 1.1 eV too narrow, and can close."], "structure": {"cell": {"a": 3.966, "c": 8.777}, "sites": [["La", "1a", 0, 0, 0], ["Y", "1b", 0.5, 0.5, 0.2681], ["Cu", "2c", 0.5, 0, 0.6329], ["O", "2c", 0.5, 0, 0.1476], ["Se", "1a", 0, 0, 0.461], ["Se", "1b", 0.5, 0.5, 0.8084]], "relaxed_in": "r²SCAN", "starting_structure": "a calculated one from the Open Quantum Materials Database"}, "values": {"infrared_active_lines": 12, "strongest_line_cm-1": 332, "its_intensity_km_per_mol": 2799, "total_intensity_km_per_mol": 5301, "highest_polar_longitudinal_frequency_cm-1": 559, "lines": [{"frequency_cm-1": 53, "symmetry": "E (⊥ c)", "relative_intensity": 0, "raman_active": true, "kinetic_energy": "Cu 55%, Se 33%"}, {"frequency_cm-1": 61, "symmetry": "E (⊥ c)", "relative_intensity": 0, "raman_active": true, "kinetic_energy": "Cu 57%, Y 18%"}, {"frequency_cm-1": 94, "symmetry": "A1 (∥ c)", "relative_intensity": 2, "raman_active": true, "kinetic_energy": "Cu 36%, La 28%, Y 19%"}, {"frequency_cm-1": 95, "symmetry": "B1", "relative_intensity": null, "raman_active": true, "kinetic_energy": "Cu 100%"}, {"frequency_cm-1": 114, "symmetry": "E (⊥ c)", "relative_intensity": 18, "raman_active": true, "kinetic_energy": "Se 60%, Cu 30%"}, {"frequency_cm-1": 136, "symmetry": "E (⊥ c)", "relative_intensity": 0, "raman_active": true, "kinetic_energy": "La 44%, Y 43%"}, {"frequency_cm-1": 149, "symmetry": "A1 (∥ c)", "relative_intensity": 8, "raman_active": true, "kinetic_energy": "Se 56%, Cu 40%"}, {"frequency_cm-1": 159, "symmetry": "E (⊥ c)", "relative_intensity": 0, "raman_active": true, "kinetic_energy": "Se 65%, Cu 28%"}, {"frequency_cm-1": 176, "symmetry": "A1 (∥ c)", "relative_intensity": 0, "raman_active": true, "kinetic_energy": "Se 91%"}, {"frequency_cm-1": 222, "symmetry": "A1 (∥ c)", "relative_intensity": 0, "raman_active": true, "kinetic_energy": "Y 53%, La 38%"}, {"frequency_cm-1": 329, "symmetry": "B1", "relative_intensity": null, "raman_active": true, "kinetic_energy": "O 100%", "motion": "stretches La–O and Y–O"}, {"frequency_cm-1": 332, "symmetry": "E (⊥ c)", "relative_intensity": 100, "raman_active": true, "kinetic_energy": "O 88%", "motion": "stretches Y–O and La–O"}, {"frequency_cm-1": 460, "symmetry": "A1 (∥ c)", "relative_intensity": 59, "raman_active": true, "kinetic_energy": "O 90%", "motion": "stretches La–O and Y–O"}, {"frequency_cm-1": 480, "symmetry": "E (⊥ c)", "relative_intensity": 0, "raman_active": true, "kinetic_energy": "O 100%", "motion": "stretches Y–O and La–O"}]}, "ground_state": {"method": "r²SCAN", "program": "dft", "energy_above_hull_meV_per_atom": 19, "magnetic_order": "none"}, "notes_on_the_results": {"notes": ["The Born charges, as means over directions and each element's atoms, are 4.60 for La, 4.55 for Y, 0.84 for Cu, −3.19 for O and −2.23 for Se. A line's dipole needn't follow from the mean Born charges, since their principal values run from 0.52 to 1.05 for Cu and from −2.48 to −1.65 for Se."]}, "run_times": {"this_property": ["r²SCAN DFPT Γ-point phonons, permittivity and Born charges with their ground state (8 atoms, 100 k-points, 324-point k-mesh for the density and further k-points of its own for the field's response): 77 s on 16 vCPUs (Intel Xeon)."]}}